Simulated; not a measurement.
{"formula": "Ba5YTe6", "space_group": "C2/m", "property": "Bader charges", "method": {"name": "r²SCAN+rVV10, with Bader's analysis of the density", "program": "our DFT code", "known_error": "In our tests on over 100 crystals, our DFT code's and VASP's mean charges of an element differed by 0.01 e in the median, and by about 0.3 e at most, in perchlorates, where our DFT code's match a calculation with all the electrons."}, "notes": ["A Bader charge is not an oxidation state: in a salt it's usually smaller, and in an alloy it also counts how the atoms share the space.", "Our own script averages the atoms' charges, and gives any maximum of the density on a bond between two like atoms of a non-metal or metalloid to those atoms.", "Electrons between the atoms, as in an electride, count as an atom's unless the density has a maximum there.", "The values leave out spin–orbit coupling."], "values": {"mean_charges_e": {"Ba": 1.35, "Y": 1.85, "Te": -1.44}, "mean_basin_volumes_Å3": {"Ba": 29.6, "Y": 18.1, "Te": 52.3}}, "structure": {"cell": {"a": 8.393, "b": 14.511, "c": 8.362, "beta": 109.58}, "sites": [["Ba", "2a", 0, 0, 0], ["Ba", "4g", 0, 0.3269, 0], ["Ba", "4h", 0, 0.1649, 0.5], ["Y", "2d", 0, 0.5, 0.5], ["Te", "4i", 0.2719, 0, 0.739], ["Te", "8j", 0.2324, 0.3449, 0.7336]], "relaxed_in": "r²SCAN+rVV10", "starting_structure": "a calculated one from the Alexandria database"}, "ground_state": {"method": "r²SCAN+rVV10", "program": "our DFT code", "energy_above_hull_meV_per_atom": 31, "magnetic_order": "none"}, "notes_on_the_results": {"notes": ["The remaining notes are on the crystal's structure and ground state.", "The ground state's Fermi level lies about 0.5 eV above a gap of about 1.7 eV, with 1 electron between them for every 12 atoms."]}, "run_times": {"this_property": ["Our DFT code, r²SCAN+rVV10 single point with Bader charges (12 atoms, 192 k-points): 27 s on 16 vCPUs (AMD EPYC)."]}}